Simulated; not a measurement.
{"formula": "Pb4SeCl6", "space_group": "Cm", "property": "effective masses", "method": {"name": "r²SCAN+rVV10 without spin–orbit coupling or phonons, as the bare bands' conductivity masses, averaged over each edge's carriers at 300 K", "program": "The DFT code and BoltzTraP2 26.3.1", "known_error": "Without spin–orbit coupling, masses in compounds of Tl, Pb, Bi, Po or At can be far off, and in our tests on two lead chalcogenides were about four times the measured ones or more."}, "notes": ["A carrier's mass is the harmonic mean over directions.", "The distance to the next band is the least at one k-point, among the states within 0.1 eV of the edge.", "Spin–orbit coupling on its heavy atoms can change the masses markedly.", "Coordinates of k are in the reciprocal axes of the conventional cell.", "The remaining notes are on the crystal's structure and ground state.", "Without spin–orbit coupling, the gap in r²SCAN+rVV10 of a halide of Tl or Pb is typically about 10% too narrow.", "With spin–orbit coupling a gap in r²SCAN+rVV10 is usually too narrow, so it needn't be nearer the real one than the gap without."], "caution": "The crystal's structure or ground state is in some doubt; see the notes after the results.", "structure": {"cell": {"a": 17.168, "b": 4.293, "c": 9.289, "beta": 120.96}, "sites": [["Pb", "2a", 0, 0, 0], ["Pb", "2a", 0.2553, 0, 0.5071], ["Pb", "2a", 0.4927, 0, 0.4761], ["Pb", "2a", 0.724, 0, -0.0348], ["Se", "2a", 0.5148, 0, 0.8107], ["Cl", "2a", 0.1367, 0, 0.6611], ["Cl", "2a", 0.1964, 0, 0.1392], ["Cl", "2a", 0.378, 0, 0.0889], ["Cl", "2a", 0.6219, 0, 0.3352], ["Cl", "2a", 0.8123, 0, 0.7466], ["Cl", "2a", 0.866, 0, 0.4105]], "relaxed_in": "r²SCAN+rVV10", "starting_structure": "a calculated one from the Alexandria database"}, "values": {"electron_mass_mₑ": 0.47, "electron_masses_by_direction_mₑ": {"along b": 0.31, "at 14° from a": 0.58, "at 14° from the normal to the ab plane": 0.73}, "electron_density_of_states_mass_mₑ": 0.49, "effective_density_of_conduction_states_at_300_K_per_cm3": 8.6e+18, "conduction_bottom_at": "zone-boundary point k = (0, 0, 0.5)", "distance_to_the_next_conduction_band_eV": 0.66, "hole_mass_mₑ": 2.8, "hole_masses_by_direction_mₑ": {"along b": 1.8, "at 8° from c": 2.4, "at 8° from the normal to the bc plane": 10}, "hole_density_of_states_mass_mₑ": 6.0, "effective_density_of_valence_states_at_300_K_per_cm3": 3.7e+20, "valence_top_at": "near k = (0.45, 0.1, −0.6)", "distance_to_the_next_valence_band_eV": 0.19}, "ground_state": {"method": "r²SCAN+rVV10", "program": "dft", "energy_above_hull_meV_per_atom": 28, "magnetic_order": "none"}, "notes_on_the_results": {"notes": ["The remaining notes are on the crystal's structure and ground state.", "The crystal's relaxation moved far from the starting structure."]}, "run_times": {"this_property": ["r²SCAN+rVV10 single point with band energies, 5 runs (11 atoms, 40 k-points): from 19 s (bands at 285 k-points) to 49 s (bands at 320 k-points) on 16 vCPUs (Intel Xeon), summing to 2.5 min.", "r²SCAN+rVV10 single point with band energies, 2 runs (11 atoms, 40 k-points): 20 s (bands at 1 k-point) and 24 s (bands at 14 k-points) on 4 vCPUs (Intel Xeon).", "BoltzTraP2, band interpolation and Boltzmann transport (11 atoms, 4 bands, 585 irreducible k-points): 28 s on 4 vCPUs (Intel Xeon).", "Together these used 45 vCPU-minutes."]}}